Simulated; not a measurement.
{"formula": "ScHfFeRh", "space_group": "P4mm", "property": "magnetocrystalline anisotropy and orbital moments", "method": {"name": "r²SCAN with spin–orbit coupling, in the projected form, by second variation, summed by tetrahedra", "program": "dft", "known_error": "On 20 ferromagnetic metals in our tests, given their measured structures and orders, it had the measured easy direction for 16 and the anisotropy constant within a factor of two for 10, but another order can reverse its sign. r²SCAN has no unique form for spins that can tilt. On 60 random magnets with small cells, in the DFT code but with smearing, older PAW data and coarser k-meshes, the spin–orbit part in its multicollinear form, which we trust less, differed from the projected form's by a median of 21%, and had the other sign for 6. In the projected form, second variation came within 10% of self-consistent runs for 56 of the 58 of those that had both."}, "notes": ["In the calculated order, spins are opposed in half of the Fe–Fe pairs at 3.16 Å and in all at 4.48 Å. The real crystal's pattern can be another.", "With so heavy an element, second variation can be a third off a self-consistent result.", "The anisotropy is for 0 K, and includes the dipolar energy. We haven't tested the orbital moments against measurements.", "The remaining notes are on the crystal's structure and ground state.", "r²SCAN puts the magnetic metals Cr, Fe and Co too low in energy beside many of their compounds, so one that has been made can seem unstable, most of all where that element is among its competing phases.", "r²SCAN can give a metal moments that are too large, or that the real one lacks, and can choose the wrong order."], "values": {"anisotropy_constant_MJ_per_m3": 0.15, "anisotropy_energy_meV_per_magnetic_atom": 0.062, "easy_axis": "a", "hard_axis": "c", "direction_is_clear_of_the_k_point_error": true, "orbital_moments_μB": {"spins along a": {"Fe": 0.011, "Rh": 0.01}, "spins along b": {"Fe": 0.007, "Rh": 0.012}}}, "structure": {"cell": {"a": 3.165, "c": 6.427}, "sites": [["Sc", "1a", 0, 0, 0], ["Hf", "1a", 0, 0, 0.4787], ["Fe", "1b", 0.5, 0.5, 0.2509], ["Rh", "1b", 0.5, 0.5, 0.7379]], "relaxed_in": "r²SCAN", "starting_structure": "a calculated one from the Alexandria database"}, "ground_state": {"method": "r²SCAN", "program": "dft", "energy_above_hull_meV_per_atom": 86, "magnetic_order": "antiferromagnetic"}, "notes_on_the_results": {"notes": ["Spin–orbit coupling is added to the collinear state by second variation. In r²SCAN the spin moments within atomic spheres are Fe ±1.01, Rh ±0.13 μB.", "The easiest direction is a. Spins along b cost 0.062 meV per magnetic atom more, and along c, the hardest, 0.106. The barrier between the first two is K = 0.154 MJ/m³, to within about 0.017 from the k-points and how they are summed. The order has less symmetry than the crystal, and this is for the domain whose spins are reversed by the shortest step along b and kept by that along a.", "In meV per magnetic atom, the energy along b less that along a is made of +0.063 from spin–orbit coupling in second variation with smearing, −0.007 from removing the smearing and +0.006 from the dipolar fields between the atoms (without a sample's shape). Half the change in each element's spin–orbit energy is Sc −0.019, Hf +0.096, Fe −0.036, Rh +0.042. That splits what two elements cause together equally between them, and would add up to the first part if second order were exact.", "Orbital moments are means over a site's atoms, projected on orthogonalised (Löwdin) atomic orbitals, in second variation, and positive where parallel to the atom's spin.", "The dipolar part is summed over the spin density of the run without spin–orbit coupling. It leaves out each atom's field on itself, taking an atom to be all the points that lie nearest to it. With touching spheres as the atoms, it would be +0.005 meV per magnetic atom, in place of +0.006.", "In its projected form, r²SCAN sees the spin density only along the direction that is being tested, so a tilt of the spins away from that direction has no exchange field.", "The finest k-mesh has 2,592 points. The directions' energies are summed on it by tetrahedra, which have no smearing but converge more slowly with the k-mesh. The density, the spin and orbital moments and the elements' shares have a Gaussian smearing of 0.1 eV. The PAW data and the cutoff, of 561 eV, are the defaults of the DFT code."]}, "run_times": {"this_property": ["r²SCAN single point (8 atoms, 324 k-points, spin-polarised): 89 s on 4 vCPUs (Intel Xeon).", "NumPy and SciPy, dipolar sum over the spin density: 5 s on 4 vCPUs (Intel Xeon).", "r²SCAN single point with force-theorem magnetic anisotropy, continued from the converged state (8 atoms, 324 k-points, 2,592-point k-mesh for the non-self-consistent bands, spin-polarised): 11 min on 4 vCPUs (Intel Xeon).", "Together these used 48 vCPU-minutes."]}}